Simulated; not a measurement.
{"formula": "La3BeInS7", "space_group": "P6_3", "property": "surface energy and band edges", "of": {"face": "(0 0 0 1)", "terminations": ["S, with 3 La at 1.50 Å beneath it as cut", "Be, with InS3 at 0.79 Å and 3 S at 2.24 Å beneath it as cut"]}, "method": {"name": "r²SCAN on a slab", "program": "dft"}, "notes": ["The cut isn't flat, but goes round some atoms.", "The slab's two sides differ, so its energy and stress are their means, and any pair of numbers is in the order of the terminations.", "The slab is bare and stoichiometric. A learned potential (PET-OMat) chose its cut.", "The remaining notes are on the crystal's structure and ground state.", "The gap in r²SCAN is typically 20 to 30% too narrow, by our tests."], "caution": "Some of these results are doubtful; see the notes after them.", "values": {"mean_surface_energy_J_per_m2": null, "ionisation_energy_eV": null, "electron_affinity_eV": null}, "structure": {"cell": {"a": 10.202, "c": 6.213}, "sites": [["La", "6c", 0.1416, 0.3947, 0], ["Be", "2b", "1/3", "2/3", 0.4124], ["In", "2a", 0, 0, 0.2943], ["S", "2b", "1/3", "2/3", 0.759], ["S", "6c", 0.0871, 0.2364, 0.5525], ["S", "6c", 0.1133, 0.5916, 0.282]], "relaxed_in": "r²SCAN", "starting_structure": "a calculated one from the Materials Project", "slab": {"atoms": 72, "thickness_A": 18.6, "surface_cell": {"a": 10.2, "b": 10.2, "gamma": 120.0}}}, "ground_state": {"method": "r²SCAN", "program": "dft", "energy_above_hull_meV_per_atom": 76, "magnetic_order": "none"}, "notes_on_the_results": {"notes": ["As cut, the slab has an electric field inside, from a polar cut or from charge that passes between its sides, and it wasn't relaxed. Another termination of this face needn't have one. Such a field tilts a slab's levels, and makes its energy depend on its thickness. So its figures are unreliable, and none is given as a value.", "The cut breaks 6.7 La–S (3.00 to 3.12 Å), 3.3 In–S (2.65 Å) and 2.2 Be–S (2.15 Å) bonds per nm², besides 3.3 La–S (3.71 Å) and 1.1 In–In (3.11 Å) contacts, for the two new faces together."], "on_the_method": {"known_error": "None applies, since it gives no value."}}, "run_times": {"this_property": ["The learned potential PET-OMat, first guess at the structure, which DFT may not use (24 atoms): 6 s on 4 vCPUs (AMD EPYC).", "The learned potential PET-OMat, screening and relaxations of candidate slabs, 6 runs: from 58 s (at most 128 atoms, 1 face) to 6.9 min (at most 128 atoms, 13 faces) on 16 vCPUs (AMD EPYC), summing to 16 min.", "r²SCAN single point, 20 runs: from 20 s (24 atoms, 36 k-points) to 7.9 min (96 atoms, 30 k-points, cell with vacuum) on 16 vCPUs (Intel Xeon), summing to 49 min.", "r²SCAN single point (144 atoms, 18 k-points, cell with vacuum): 9.7 min on 32 vCPUs (Intel Xeon).", "r²SCAN single point, 5 runs (24 atoms): from 16 s (16 k-points) to 94 s (63 k-points) on 4 vCPUs (Intel Xeon), summing to 3.6 min.", "r²SCAN relaxation in a fixed cell, 4 runs (cell with vacuum): from 62 s (48 atoms, 6 k-points, 7 steps) to 3.4 min (96 atoms, 6 k-points, 7 steps) on 16 vCPUs, summing to 7.8 min.", "r²SCAN single point with band energies, 2 runs (bands at 14 k-points, cell with vacuum): 2.8 min (72 atoms, 8 k-points) and 6.2 min (96 atoms, 9 k-points) on 16 vCPUs (Intel Xeon).", "r²SCAN single point with band energies, 2 runs (24 atoms, bands at 1 k-point): 24 s (16 k-points) and 40 s (36 k-points) on 4 vCPUs (Intel Xeon).", "HSE06 single point with band energies (24 atoms, 36 k-points, bands at 2 k-points): 64 s on 32 vCPUs (Intel Xeon).", "HSE06 single point, 2 runs (4 k-points, cell with vacuum): 75 s (48 atoms) and 5.9 min (72 atoms) on 16 vCPUs (Intel Xeon).", "Together these used 30 vCPU-hours.", "These runs were for 6 cuts of its faces together."]}}